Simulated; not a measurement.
{"formula": "SrRh2Sn2", "space_group": "P4/nmm", "property": "electric field gradients and quadrupole couplings", "method": {"name": "r²SCAN", "program": "dft", "known_error": "In our tests on 74 crystals, 83 quadrupole couplings of various elements lay typically 10% from the measured ones, and within 25% four times in five, though small ones can be far off."}, "notes": ["The gradients are for atoms at rest. Vzz is the tensor's principal value of largest size. A coupling is the size of eQVzz/h, for the isotope's tabulated quadrupole moment Q (Stone, IAEA, INDC(NDS)-0833, 2021). A site's number counts its element's sites in the structure's order.", "Spin–orbit coupling is left out, which can move the gradients at and beside Sn. In our tests it moved some heavy elements' by next to nothing, and Bi's in Bi₂Se₃ by over half."], "values": {"sites": {"Sr": {"Vzz_1e21_V_per_m2": 1.55, "asymmetry": 0.0, "Vzz_axis": "along c", "isotope": "87Sr", "quadrupole_coupling_size_MHz": 11.4, "highest_NQR_line_MHz": 1.9}, "Rh1": {"Vzz_1e21_V_per_m2": 0.99, "asymmetry": 0.0}, "Rh2": {"Vzz_1e21_V_per_m2": -2.17, "asymmetry": 0.0}, "Sn1": {"Vzz_1e21_V_per_m2": -9.05, "asymmetry": 0.0}, "Sn2": {"Vzz_1e21_V_per_m2": -7.15, "asymmetry": 0.0}}}, "structure": {"origin_choice": 2, "cell": {"a": 4.538, "c": 10.761}, "sites": [["Sr", "2c", 0.25, 0.25, 0.2449], ["Rh", "2a", 0.75, 0.25, 0], ["Rh", "2c", 0.25, 0.25, 0.6299], ["Sn", "2b", 0.75, 0.25, 0.5], ["Sn", "2c", 0.25, 0.25, 0.8752]], "relaxed_in": "r²SCAN", "starting_structure": "a calculated one from the Open Quantum Materials Database"}, "ground_state": {"method": "r²SCAN", "program": "dft", "energy_above_hull_meV_per_atom": 0, "magnetic_order": "none"}, "notes_on_the_results": {"notes": ["At Rh1, Rh2, Sn1 and Sn2, a coarser mesh of k-points may change the gradient by up to a quarter, or by 0.04 × 10²¹ V/m² where it is small."]}, "run_times": {"this_property": ["r²SCAN single point with electric field gradients (10 atoms, 1,800 k-points): 17 s on 16 vCPUs (AMD EPYC).", "r²SCAN single point with electric field gradients (10 atoms, 784 k-points): 23 s on 4 vCPUs (AMD EPYC).", "Together these used 6.1 vCPU-minutes."]}}